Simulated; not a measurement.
{"material": "amorphous SiO₂/largely crystalline HfO₂ with an oxide layer of 50% In and 50% Sc", "family": "dipole layers between amorphous silica and largely crystalline hafnia", "design": {"dopant": "In", "codopant": "Sc", "share": 50}, "added_cations_1e14_per_cm2": {"In": 3.63, "Sc": 3.63}, "method": "Learned potentials made this structure. NEP89 quenched the two films, and PET-MAD relaxed them, and then, with every mass set to 25 u, melted the middle of the stack at 5000 K, held it at 3200 K for 4.5 ps, cooled it to 1400 K in 9 ps and then to 100 K, and relaxed it. r²SCAN at 500 eV (PAW, Γ point, dipole correction) then relaxed it for up to 12 steps, towards 0.12 eV/Å. Atoms tagged 0 stayed where the potentials put them, and those tagged 2 moved as one body. The undoped stacks' and crystalline oxides' values were calculated beforehand in the DFT code, with the same PAW files. A threshold shift is the vacuum step of a blank, which is the same stack with a layer of HfO₂, less this stack's.", "check_against_measurements": "This method missed its check: for six elements, differences between mean shifts were 0.32 V off, where 0.25 was allowed and predicting no change gives 0.44. That supports a large change's direction, and not its size. The other quantities are unchecked. No measured shift was compared for In. Measured with Sc alone, in other stacks: −0.05 V for a whole film of its oxide, with fixed charge taken out (Adachi et al., ECS Transactions 11(4), 157, 2007).", "limits": "There is no silicon channel, gate metal or fixed charge, and the layer was put at the interface by hand. The potentials have no explicit long-range electrostatics. PET-MAD's energies favour large dipoles more than r²SCAN's do, so it probably exaggerates differences between layers. The slab's free faces can set its gap. The melt's height is fixed by an assumed volume for each oxide, which the added thickness mostly repeats.", "note": "This is one small glass. Its step scatters from glass to glass by 0.6 to 1.2 V, depending on the layer, so only the mean of many is a prediction. A state's shares are as the DFT code divides it among the atoms, and another division would give other shares.", "zero_of_the_shifts": "The blank only adds HfO₂ to HfO₂, which should shift nothing, yet its vacuum step lies 0.26 ± 0.05 V from that of the stack with no layer, for an unknown cause. So the zero of these shifts is unsure by about that much, and those from the blank were mostly more negative than the measured ones. This layer's mean shift is negative from the blank and positive from the stack with no layer, so the calculation doesn't show which way it moves a threshold.", "threshold_shift_of_all_cells_V": {"mean": -0.08, "standard_error": 0.066, "cells": 127, "mean_from_the_stack_with_no_layer": 0.192}, "r2SCAN": {"vacuum_step_hafnia_less_silica_eV": -0.884, "slab_gap_eV": 1.763, "highest_filled_state_shares": {"Si": 0.0, "O": 0.95, "Hf": 0.05, "In": 0.0, "Sc": 0.0}, "lowest_empty_state_shares": {"Si": 0.01, "O": 0.44, "Hf": 0.05, "In": 0.5, "Sc": 0.0}, "threshold_shift_V": -0.949, "largest_force_left_eV_per_angstrom": 0.119, "dopants": {"In": {"effective_coordination_number": 3.99, "oxygen_bond_angstrom": 2.066, "share_of_its_oxygens_on_Si": 0.73, "share_of_its_oxygens_on_Hf": 0.4}, "Sc": {"effective_coordination_number": 4.71, "oxygen_bond_angstrom": 2.07, "share_of_its_oxygens_on_Si": 0.79, "share_of_its_oxygens_on_Hf": 0.47}}, "Si_O_Si_bridges": 34, "oxygens_on_one_Si": 28, "O_O_bonds": 0}, "structure_from_the_learned_potentials": {"cell_angstrom": [10.5, 10.5, 29.0], "elements": "Si O O O O Si O Si O O O O O O O O Si O O O O Si Si O Si Si Si Si O O O O O O O O O Si O O O Si Si O O O Si O Si Si Si Si O O Si O O O O O O O Si Si O O Si Si O Si O O Hf O O O Hf O O Hf O Hf Hf Hf O O O Hf Hf Hf O O O O O O O O O O O Hf O Hf Hf O O O Hf Hf O Hf O Hf O O O O O Hf Hf O O O O O Hf O O O O Hf Hf O Hf O O O O O O O Hf Hf In In O O Sc O O O Sc Sc In O O O In O Sc O O O", "tags": "11111001100110100000000001110111011111111100100110011011011010110000000121211111112121121212121212212222112111111121222221222111221221112222122211111111111111111111", "positions_angstrom": [[1.194, 0.107, 11.65], [8.83, 2.805, 14.978], [8.806, 9.242, 13.294], [1.173, 9.403, 12.679], [3.987, 9.371, 10.9], [8.188, 0.898, 6.895], [1.486, 5.811, 5.246], [3.966, 0.345, 11.688], [0.548, 2.388, 13.805], [5.612, 6.841, 7.243], [10.018, 4.666, 8.505], [8.068, 4.682, 13.068], [2.643, 1.28, 15.165], [2.063, 1.444, 7.866], [8.789, 9.203, 10.507], [3.98, 1.221, 5.918], [5.26, 0.381, 6.488], [0.76, 6.857, 7.561], [5.217, 0.581, 8.089], [10.128, 4.132, 5.999], [8.543, 2.496, 7.222], [6.962, 6.324, 8.041], [1.515, 7.2, 6.155], [6.756, 0.891, 6.083], [4.861, 9.972, 9.197], [2.173, 5.483, 11.398], [9.575, 2.048, 10.679], [4.564, 7.852, 15.037], [9.312, 0.175, 5.921], [4.73, 0.981, 10.352], [9.932, 7.287, 12.085], [3.234, 4.268, 11.71], [3.102, 7.544, 6.369], [10.231, 0.903, 11.786], [4.95, 0.536, 12.942], [2.519, 0.995, 11.983], [6.285, 9.403, 9.82], [1.632, 2.51, 15.041], [1.419, 10.284, 10.072], [10.434, 1.767, 9.327], [6.677, 5.536, 9.414], [9.735, 3.45, 16.199], [1.259, 4.335, 5.96], [4.125, 8.691, 8.504], [1.596, 5.528, 9.878], [7.865, 5.227, 7.176], [2.407, 1.551, 6.236], [6.011, 2.255, 19.008], [8.98, 10.212, 17.151], [0.943, 5.465, 8.383], [9.067, 4.085, 7.254], [7.786, 9.162, 9.206], [7.401, 0.037, 17.424], [0.387, 9.993, 7.785], [8.711, 8.289, 11.879], [9.193, 6.172, 17.699], [1.448, 0.438, 5.54], [8.036, 1.78, 10.38], [5.353, 5.715, 11.722], [7.754, 7.709, 8.474], [9.852, 3.455, 11.385], [8.077, 10.421, 8.24], [9.147, 8.603, 14.797], [4.669, 4.448, 12.449], [0.643, 8.482, 5.603], [5.111, 9.277, 6.164], [0.287, 9.986, 6.162], [4.492, 8.036, 7.047], [2.027, 2.975, 5.502], [0.948, 0.635, 8.786], [1.867, 4.512, 7.463], [2.419, 3.907, 14.909], [8.411, 9.746, 22.215], [4.802, 9.272, 15.842], [4.53, 9.74, 23.702], [8.555, 2.592, 20.079], [4.283, 1.072, 19.534], [0.743, 9.26, 19.791], [8.811, 3.414, 17.502], [2.45, 8.067, 19.554], [4.21, 4.225, 17.46], [5.395, 9.172, 17.876], [0.576, 0.985, 23.312], [0.346, 6.549, 16.694], [7.296, 0.998, 21.932], [8.632, 9.807, 20.077], [9.558, 8.777, 17.546], [5.828, 0.992, 23.326], [3.61, 5.242, 15.72], [3.168, 6.23, 22.221], [5.896, 10.233, 19.593], [1.721, 9.732, 23.74], [8.733, 6.285, 20.157], [4.53, 6.234, 23.703], [3.094, 2.737, 19.867], [1.723, 6.23, 23.74], [6.984, 4.978, 18.434], [6.976, 6.246, 23.754], [1.725, 2.731, 23.739], [6.834, 7.871, 18.124], [4.58, 4.49, 21.738], [0.578, 7.983, 23.317], [4.576, 0.988, 21.74], [0.577, 4.483, 23.316], [6.863, 3.395, 14.218], [7.624, 1.616, 13.281], [4.533, 2.742, 23.695], [3.054, 7.121, 14.906], [9.571, 7.966, 19.441], [9.055, 4.462, 19.275], [10.19, 4.916, 15.572], [6.091, 3.528, 17.428], [5.824, 2.288, 15.677], [2.472, 4.524, 18.955], [9.823, 0.997, 21.728], [4.321, 0.595, 17.598], [9.828, 7.991, 21.733], [4.58, 7.982, 21.743], [9.78, 9.746, 23.686], [5.827, 4.492, 23.328], [8.414, 6.246, 22.221], [0.544, 4.241, 19.075], [7.298, 7.994, 21.935], [6.976, 2.744, 23.748], [6.973, 9.744, 23.745], [2.932, 6.124, 20.042], [7.519, 0.916, 19.318], [9.281, 10.18, 15.5], [2.05, 0.983, 21.924], [9.782, 6.241, 23.694], [5.262, 6.706, 16.008], [8.412, 2.747, 22.217], [3.166, 9.734, 22.223], [0.617, 2.578, 16.357], [7.261, 6.417, 16.885], [1.065, 5.384, 12.6], [9.825, 4.494, 21.732], [2.054, 7.981, 21.931], [7.298, 4.499, 21.937], [2.05, 4.482, 21.926], [6.91, 4.628, 15.847], [9.784, 2.742, 23.688], [5.829, 7.99, 23.33], [3.166, 2.734, 22.218], [7.412, 5.465, 11.289], [6.469, 1.4, 11.563], [8.037, 7.67, 15.428], [5.177, 8.15, 13.623], [9.38, 1.072, 13.825], [0.832, 7.184, 18.628], [7.291, 7.52, 11.763], [2.059, 5.535, 17.087], [1.206, 7.498, 13.082], [4.464, 0.784, 15.502], [4.895, 7.701, 11.718], [4.817, 4.61, 14.067], [9.601, 0.886, 18.113], [0.099, 7.815, 14.972], [0.114, 0.626, 19.886], [3.771, 8.136, 18.164], [10.085, 4.199, 13.19], [5.775, 3.262, 12.279], [2.799, 6.941, 11.789], [3.192, 9.938, 20.112]]}, "structure_after_r2SCAN": {"cell_angstrom": [10.5, 10.5, 29.0], "elements": "Si O O O O Si O Si O O O O O O O O Si O O O O Si Si O Si Si Si Si O O O O O O O O O Si O O O Si Si O O O Si O Si Si Si Si O O Si O O O O O O O Si Si O O Si Si O Si O O Hf O O O Hf O O Hf O Hf Hf Hf O O O Hf Hf Hf O O O O O O O O O O O Hf O Hf Hf O O O Hf Hf O Hf O Hf O O O O O Hf Hf O O O O O Hf O O O O Hf Hf O Hf O O O O O O O Hf Hf In In O O Sc O O O Sc Sc In O O O In O Sc O O O", "tags": "11111001100110100000000001110111011111111100100110011011011010110000000121211111112121121212121212212222112111111121222221222111221221112222122211111111111111111111", "positions_angstrom": [[1.083, 0.095, 11.622], [8.611, 2.776, 14.887], [8.657, 9.251, 13.167], [1.01, 9.376, 12.624], [3.942, 9.361, 10.872], [8.188, 0.898, 6.895], [1.486, 5.811, 5.246], [3.867, 0.323, 11.67], [0.341, 2.404, 13.713], [5.612, 6.841, 7.243], [10.018, 4.666, 8.505], [7.92, 4.682, 13.022], [2.38, 1.22, 15.04], [2.063, 1.444, 7.866], [8.792, 9.163, 10.466], [3.98, 1.221, 5.918], [5.26, 0.381, 6.488], [0.76, 6.857, 7.561], [5.217, 0.581, 8.089], [10.128, 4.132, 5.999], [8.543, 2.496, 7.222], [6.962, 6.324, 8.041], [1.515, 7.2, 6.155], [6.756, 0.891, 6.083], [4.861, 9.972, 9.197], [2.069, 5.483, 11.39], [9.497, 2.052, 10.605], [4.303, 7.885, 14.905], [9.312, 0.175, 5.921], [4.625, 0.968, 10.323], [9.773, 7.188, 12.083], [3.1, 4.234, 11.611], [3.102, 7.544, 6.369], [10.131, 0.904, 11.708], [4.827, 0.566, 12.927], [2.414, 0.959, 11.983], [6.288, 9.44, 9.82], [1.411, 2.481, 14.954], [1.382, 10.264, 10.06], [10.424, 1.776, 9.295], [6.661, 5.502, 9.377], [9.511, 3.451, 16.086], [1.259, 4.335, 5.96], [4.125, 8.691, 8.504], [1.541, 5.567, 9.869], [7.865, 5.227, 7.176], [2.407, 1.551, 6.236], [5.693, 2.362, 18.852], [8.6, 10.298, 16.974], [0.943, 5.465, 8.383], [9.067, 4.085, 7.254], [7.779, 9.163, 9.191], [7.022, 0.126, 17.224], [0.387, 9.993, 7.785], [8.61, 8.247, 11.814], [8.891, 6.204, 17.49], [1.448, 0.438, 5.54], [7.966, 1.768, 10.266], [5.237, 5.676, 11.581], [7.754, 7.709, 8.474], [9.704, 3.464, 11.325], [8.077, 10.421, 8.24], [8.907, 8.636, 14.685], [4.531, 4.435, 12.334], [0.643, 8.482, 5.603], [5.111, 9.277, 6.164], [0.287, 9.986, 6.162], [4.492, 8.036, 7.047], [2.027, 2.975, 5.502], [0.948, 0.635, 8.786], [1.867, 4.512, 7.463], [2.23, 3.853, 14.815], [8.061, 9.892, 21.986], [4.539, 9.306, 15.688], [4.18, 9.885, 23.472], [8.23, 2.718, 19.872], [3.956, 1.198, 19.303], [0.395, 9.44, 19.561], [8.549, 3.492, 17.355], [2.098, 8.22, 19.342], [3.947, 4.293, 17.291], [5.085, 9.252, 17.732], [0.226, 1.13, 23.083], [0.061, 6.572, 16.55], [6.946, 1.143, 21.703], [8.274, 9.919, 19.875], [9.136, 8.854, 17.369], [5.477, 1.138, 23.096], [3.345, 5.268, 15.571], [2.818, 6.376, 21.992], [5.556, 10.346, 19.42], [1.371, 9.878, 23.51], [8.398, 6.432, 19.937], [4.18, 6.38, 23.474], [2.733, 2.842, 19.663], [1.372, 6.375, 23.511], [6.687, 5.062, 18.264], [6.625, 6.392, 23.524], [1.375, 2.877, 23.51], [6.519, 7.947, 17.954], [4.23, 4.636, 21.508], [0.228, 8.129, 23.087], [4.226, 1.133, 21.511], [0.227, 4.628, 23.086], [6.676, 3.389, 14.125], [7.462, 1.612, 13.158], [4.183, 2.888, 23.465], [2.785, 7.177, 14.727], [9.239, 8.125, 19.261], [8.742, 4.603, 19.099], [9.991, 4.895, 15.42], [5.819, 3.598, 17.266], [5.592, 2.331, 15.537], [2.17, 4.65, 18.78], [9.473, 1.142, 21.499], [4.037, 0.691, 17.385], [9.477, 8.137, 21.503], [4.23, 8.128, 21.514], [9.43, 9.892, 23.457], [5.477, 4.638, 23.098], [8.063, 6.392, 21.992], [0.243, 4.395, 18.873], [6.948, 8.14, 21.706], [6.626, 2.889, 23.518], [6.623, 9.889, 23.516], [2.582, 6.274, 19.831], [7.198, 1.019, 19.143], [8.978, 10.226, 15.35], [1.699, 1.128, 21.695], [9.431, 6.386, 23.465], [4.954, 6.73, 15.889], [8.061, 2.892, 21.988], [2.816, 9.879, 21.993], [0.393, 2.576, 16.271], [6.967, 6.488, 16.722], [0.971, 5.377, 12.588], [9.475, 4.64, 21.502], [1.704, 8.127, 21.702], [6.948, 4.645, 21.708], [1.7, 4.628, 21.697], [6.685, 4.684, 15.696], [9.434, 2.888, 23.459], [5.479, 8.135, 23.101], [2.816, 2.88, 21.988], [7.33, 5.464, 11.254], [6.375, 1.421, 11.435], [7.762, 7.694, 15.235], [5.008, 8.13, 13.528], [9.206, 1.082, 13.703], [0.498, 7.331, 18.412], [7.167, 7.527, 11.661], [1.806, 5.616, 16.918], [1.09, 7.482, 13.081], [4.249, 0.811, 15.293], [4.79, 7.652, 11.629], [4.612, 4.634, 13.943], [9.208, 0.975, 17.927], [-0.141, 7.865, 14.894], [-0.135, 0.858, 19.651], [3.421, 8.256, 17.958], [9.926, 4.233, 13.132], [5.637, 3.252, 12.185], [2.694, 6.936, 11.78], [2.844, 10.091, 19.879]]}, "run_times": ["melt and quench of 2 cells with the learned potential PET-MAD, 64 runs (164 atoms): 2,557 to 7,213 s each on 4 vCPUs (AMD EPYC, Intel Xeon).", "r²SCAN relaxation, 128 runs (164 atoms): 101 to 719 s each on 16 vCPUs (AMD EPYC, Intel Xeon).", "HSE06 single point, 4 runs (164 atoms): 594 to 761 s each on 16 vCPUs (AMD EPYC, Intel Xeon)."]}